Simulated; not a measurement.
{"formula": "LaCm2N3", "space_group": "C2/m", "property": "relaxed structure and formation energy", "method": {"name": "r²SCAN", "program": "dft", "known_error": "On compounds of Pa to Cm in our tests, with or without rVV10, it missed over 50 measured formation enthalpies by 0.07 to 0.08 eV per atom and 147 volumes by 2.2% on average."}, "notes": ["DFT took every step of the relaxation. No distortion of lower symmetry was looked for, except any that an order of spins or orbitals brings, so the crystal may be unstable against one.", "The values with spin–orbit coupling rest on a further run, with no atom moved and the spins started along c. All the others leave it out. With Pa to Cm we haven't tested the coupling's effect on the formation energy against measurement, and it can differ much between functionals and between programs.", "The hull is built from a list of measured and predicted phases of these elements, in the same method. Most of those were relaxed by a learned potential and then loosely by DFT, which in a few left the potential's cell as it was.", "In our tests the cohesive energies of Th to Cm missed by up to 1 eV per atom.", "The density takes Cm's mass number as 247.", "The states at the Fermi level are averaged over about 0.1 eV.", "A label such as Cm1 counts that element's sites, in the structure's order.", "Our list of phases has no other structure of this formula, so none was compared.", "Nearly all the compounds of Cm from which the hull is built are copies of like elements' compounds, so a missing competing phase is likelier than usual.", "Curium has no stable isotope, so this crystal is radioactive.", "r²SCAN can choose the wrong magnetic order in a metal."], "caution": "Some of these results are doubtful; see the notes after them.", "structure": {"cell": {"a": 6.275, "b": 10.87, "c": 6.28, "beta": 109.44}, "sites": [["La", "4g", 0, 0.333, 0], ["Cm", "2a", 0, 0, 0], ["Cm", "2d", 0, 0.5, 0.5], ["Cm", "4h", 0, 0.1648, 0.5], ["N", "4i", 0.2387, 0, 0.7414], ["N", "8j", 0.2479, 0.1622, 0.2568]], "relaxed_in": "r²SCAN", "before_relaxation": {"source": "a guess, made by putting other elements into another crystal's structure, with its cell estimated from like compounds, by learned potentials and a fit to DFT's volumes", "space_group": "C2/m", "cell": {"a": 6.224, "b": 10.78, "c": 6.227, "beta": 109.45}, "sites": [["La", "4g", 0, 0.3331, 0], ["Cm", "2a", 0, 0, 0], ["Cm", "2d", 0, 0.5, 0.5], ["Cm", "4h", 0, 0.1657, 0.5], ["N", "4i", 0.2457, 0, 0.7465], ["N", "8j", 0.2492, 0.1651, 0.2522]]}}, "values": {"formation_energy_eV_per_atom": -1.536, "energy_above_hull_meV_per_atom": 22, "cohesive_energy_eV_per_atom": 5.85, "band_gap_eV": 0.0, "states_at_fermi_level_per_eV_per_atom": 0.07, "unenhanced_sommerfeld_coefficient_mJ_per_K2_per_mol_of_atoms": 0.16, "density_g_per_cm3": 11.1, "volume_Å3_per_atom": 16.83, "magnetic_order": "ferromagnetic", "kind_of_order_is_decided_in_this_method": true, "net_moment_μB_per_formula_unit": 14.0, "formation_energy_with_spin_orbit_eV_per_atom": -1.538, "band_gap_with_spin_orbit_eV": 0.0, "states_at_fermi_level_with_spin_orbit_per_eV_per_atom": 0.09, "dimensions_of_bonding": 3, "is_polar": false, "nearest_neighbours_Å": {"Cm–N": 2.5, "La–N": 2.61}, "neighbours": {"La": "6 N (4 at 2.61 and 2 at 2.62 Å), 3 La (2 at 3.62 and 1 at 3.63 Å) and 9 Cm (1 at 3.62 and 8 at 3.63 Å) [LaN₆ octahedron]", "Cm1": "6 N (4 at 2.54 and 2 at 2.55 Å), 6 Cm (4 at 3.61 and 2 at 3.63 Å) and 6 La (2 at 3.62 and 4 at 3.63 Å) [CmN₆ octahedron]", "Cm2": "6 N (4 at 2.52 and 2 at 2.58 Å), 8 Cm (4 at 3.61, 2 at 3.63 and 2 at 3.64 Å) and 4 La at 3.63 Å [CmN₆ octahedron]", "Cm3": "6 N (2 at 2.50, 2 at 2.52 and 2 at 2.60 Å), 8 Cm (1 at 3.58, 4 at 3.61 and 3 at 3.64 Å) and 4 La at 3.63 Å [CmN₆ octahedron]", "N1": "4 Cm (2 at 2.50, 1 at 2.55 and 1 at 2.58 Å) and 2 La at 2.62 Å", "N2": "4 Cm (2 at 2.52, 1 at 2.54 and 1 at 2.60 Å) and 2 La at 2.61 Å"}, "lowest_mixture_of_other_formulas": [{"formula": "CmN", "space_group": "Fm-3m", "share_of_atoms": 0.667, "formation_energy_eV_per_atom": -1.573, "structure_is_by_analogy": true}, {"formula": "LaN", "space_group": "I4mm", "share_of_atoms": 0.333, "formation_energy_eV_per_atom": -1.531, "structure_is_from": "our own calculations"}], "energy_above_that_mixture_meV_per_atom": 22}, "notes_on_the_results": {"notes": ["Through its 6 N, La shares edges with 3 La and 9 Cm, and corners with 6 Cm. Through its 6 N, Cm1 shares edges with 6 La and 6 Cm, and corners with 6 Cm (Cm–N–Cm 177°). Through their 6 N, Cm2 and Cm3 each share edges with 4 La and 8 Cm, and corners with 4 La and 2 Cm (Cm–N–Cm 177°).", "The formation energy is relative to double hcp La, antiferromagnetic distorted double hcp Cm and N₂ molecules.", "The LaN in the mixture lies 12 meV per atom below a measured form, which is in space group Fm-3m (COD 1537959).", "The relaxed crystal is itself among the listed phases, one built by analogy with a form of LaNd₂N₃.", "It has no gap, as the valence and conduction bands overlap, by at least 0.41 eV.", "With spin–orbit coupling it has no gap, as the valence and conduction bands, of both spins together, overlap by at least 0.44 eV. Without it there is none, as they overlap by at least 0.41 eV. The two overlaps come from different k-points, so a change in them needn't all be the coupling's.", "Its bands, in r²SCAN, touch or overlap only slightly, and that functional can close a real gap."]}, "run_times": {"relaxation_and_ground_state": ["r²SCAN single point (12 atoms, 60 k-points, spin-polarised): 58 s on 4 vCPUs (Intel Xeon).", "r²SCAN single point, 22 runs (spin-polarised): from 13 s (12 atoms, 192 k-points, light settings) to 3.7 min (48 atoms, 48 k-points, light settings) on 16 vCPUs, summing to 33 min.", "r²SCAN relaxation (12 atoms, 6×6×6 k-mesh, spin-polarised, 7 steps): 4.8 min on 16 vCPUs (Intel Xeon).", "r²SCAN single point with band energies, 4 runs (12 atoms, 8×8×8 k-mesh, spin-polarised): from 53 s (bands at 12 k-points) to 2.4 min (bands at 306 k-points) on 16 vCPUs, summing to 7.2 min.", "r²SCAN single point with density of states (12 atoms, 108 k-points, 864-point k-mesh for the density of states, spin-polarised): 48 s on 16 vCPUs (Intel Xeon).", "r²SCAN+SOC single point with density of states (12 atoms, 108 k-points, 864-point k-mesh for the density of states): 11 min on 16 vCPUs (Intel Xeon).", "r²SCAN+SOC single point with band energies (12 atoms, 108 k-points, bands at 17 k-points): 3.4 min on 16 vCPUs (Intel Xeon).", "Together these used 16 vCPU-hours."]}}